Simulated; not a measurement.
{"formula": "NbS2", "space_group": "R3m", "property": "Raman spectrum", "method": {"name": "harmonic modes at Γ, from force constants by displacements in r²SCAN+rVV10", "program": "The DFT code, with our own scripts for the modes and their symmetries", "known_error": "In our tests on 11 magnets with a gap, ten of them with a U, half of 62 measured Raman lines were met within 1.2%, and nine in ten within 3.8%."}, "notes": ["The lines' areas aren't calculated.", "The magnetic order has less symmetry than the atoms, and the modes are averaged over its domains, so any splitting that it causes is left out.", "Scattering by magnons is left out.", "The remaining notes are on the crystal's structure and ground state.", "r²SCAN+rVV10 can choose the wrong magnetic order, or give one to a crystal that really has none."], "caution": "The crystal's structure or ground state is in some doubt; see the notes after the results.", "structure": {"cell": {"a": 3.34, "c": 18.384}, "sites": [["Nb", "3a", 0, 0, 0], ["S", "3a", 0, 0, 0.2487], ["S", "3a", 0, 0, 0.4183]], "relaxed_in": "r²SCAN+rVV10", "starting_structure": "a calculated one from the Materials Project"}, "values": {"lines_allowed_by_symmetry": 4, "strongest_line_cm-1": null, "strongest_line_percent_of_area": null, "strongest_line_efficiency_1e-9_per_cm_per_sr": null, "total_efficiency_1e-9_per_cm_per_sr": null, "lines": [{"frequency_cm-1": 220, "symmetry": "E", "kinetic_energy_and_motion": "S 100%"}, {"frequency_cm-1": 323, "symmetry": "E", "kinetic_energy_and_motion": "S 59%, Nb 41%"}, {"frequency_cm-1": 384, "symmetry": "A1", "kinetic_energy_and_motion": "S 62%, Nb 38%; stretches Nb–S"}, {"frequency_cm-1": 388, "symmetry": "A1", "kinetic_energy_and_motion": "S 97%"}], "optical_modes_by_where_symmetry_allows_them": {"Raman and infrared": "2A1 + 2E"}}, "ground_state": {"method": "r²SCAN+rVV10", "program": "dft", "energy_above_hull_meV_per_atom": 0, "magnetic_order": "antiferromagnetic"}, "notes_on_the_results": {"notes": ["No program here can calculate the response to a field of this crystal in r²SCAN+rVV10.", "A separate calculation of its harmonic spectrum, by frozen waves, found no imaginary mode at its own wavevectors.", "The remaining notes are on the crystal's structure and ground state.", "In its magnetic order, a distortion shifts atoms by up to 0.01 Å, which is averaged out in the structure that is given.", "Calculated moments can open a gap as narrow as this crystal's in one that is really a metal, as r²SCAN's do in TaSe₂, though a real gap may also be wider."]}, "run_times": {"this_property": ["r²SCAN+rVV10 finite-difference Γ-point phonons with their ground state (12 atoms, 180 k-points, spin-polarised): 25 min on 16 vCPUs (AMD EPYC)."]}}